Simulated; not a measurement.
{"formula": "LiSr2AtO6", "space_group": "C2/m", "property": "relaxed structure and formation energy", "method": {"name": "r²SCAN", "program": "our DFT code", "known_error": "On oxides and halides in our tests, it missed measured formation enthalpies by 0.07 eV per atom and volumes by 1% on average."}, "notes": ["A learned potential took the relaxation's first steps, and DFT finished it. No distortion of lower symmetry was looked for, except any that an order of spins or orbitals brings, so the crystal may be unstable against one.", "The values with spin–orbit coupling rest on a further run, with no atom moved. All the others leave it out. In our tests on six compounds, our DFT code and VASP differed by 0.01 eV per atom on average in the coupling's effect on the formation energy.", "The hull is built from a list of measured and predicted phases of these elements, in the same method. Most of those were relaxed by a learned potential and then loosely by DFT, which in a few left the potential's cell as it was.", "A label such as O1 counts that element's sites, in the structure's order.", "Nearly all the compounds of At from which the hull is built are copies of like elements' compounds, so a missing competing phase is likelier than usual.", "Spin–orbit coupling, left out unless a result names it, is strong in At. In our r²SCAN tests it raised four astatides' formation energies by 0.2 eV per At atom, lowered KAtF₄'s by as much, and narrowed the astatides' gaps by up to 0.9 eV.", "Astatine has no stable isotope, so this crystal is radioactive.", "The gap in r²SCAN is typically 20 to 30% too narrow, by our tests."], "caution": "Some of these results are doubtful; see the notes after them.", "values": {"formation_energy_eV_per_atom": -1.847, "energy_above_hull_meV_per_atom": 0, "band_gap_eV": 1.74, "gap_is_direct": false, "least_direct_gap_eV": 1.77, "density_g_per_cm3": 6.07, "volume_Å3_per_atom": 13.34, "magnetic_order": "none", "formation_energy_with_spin_orbit_eV_per_atom": -1.771, "band_gap_with_spin_orbit_eV": 1.78, "least_direct_gap_with_spin_orbit_eV": 1.81, "dimensions_of_bonding": 3, "is_polar": false, "nearest_neighbours_Å": {"At–O": 1.98, "Li–O": 2.13, "Sr–O": 2.53}, "neighbours": {"Li": "6 O at 2.13 Å [LiO₆ octahedron, angles 87 to 93°]", "Sr": "11 O at 2.53 to 3.12 Å [1 more O at 3.27 Å]", "At": "6 O at 1.98 Å", "O1": "1 At at 1.98 Å, 1 Li at 2.13 Å and 3 Sr (1 at 2.53 and 2 at 2.89 Å)", "O2": "1 At at 1.98 Å, 1 Li at 2.13 Å and 4 Sr (2 at 2.63 to 2.65 and 2 at 3.09 to 3.12 Å)"}, "shortest_distances_of_other_pairs_Å": {"Li–Sr": 3.49, "Sr–At": 3.49}, "lowest_mixture_of_other_formulas": [{"formula": "Sr3AtO6", "space_group": "R-3", "share_of_atoms": 0.64, "formation_energy_eV_per_atom": -2.114, "structure_is_by_analogy": true}, {"formula": "Li5AtO6", "space_group": "C2/m", "share_of_atoms": 0.24, "formation_energy_eV_per_atom": -1.545, "structure_is_by_analogy": true}, {"formula": "SrAt2O6", "space_group": "P-1", "share_of_atoms": 0.072, "formation_energy_eV_per_atom": -1.115, "structure_is_by_analogy": true}, {"formula": "O2", "space_group": "C2/m", "share_of_atoms": 0.048, "formation_energy_eV_per_atom": -0.028, "structure_is_from": "the Materials Project"}], "energy_above_that_mixture_meV_per_atom": -42}, "structure": {"cell": {"a": 9.92, "b": 5.703, "c": 5.793, "beta": 125.48}, "sites": [["Li", "2a", 0, 0, 0], ["Sr", "4i", 0.2507, 0, 0.7451], ["At", "2d", 0, 0.5, 0.5], ["O", "4i", 0.2597, 0, 0.1898], ["O", "8j", 0.0379, 0.2558, 0.2993]], "relaxed_in": "r²SCAN", "before_relaxation": {"source": "a guess, made by putting other elements into another crystal's structure, with its cell estimated from like compounds, by learned potentials and a fit to DFT's volumes", "space_group": "P-1", "cell": {"a": 5.719, "b": 5.722, "c": 5.736, "alpha": 60.71, "beta": 60.25, "gamma": 60.37}, "sites": [["Li", "1a", 0, 0, 0], ["Sr", "2i", 0.249, 0.2445, 0.2547], ["At", "1h", 0.5, 0.5, 0.5], ["O", "2i", 0.218, 0.7681, 0.2915], ["O", "2i", 0.2473, 0.6798, 0.8086], ["O", "2i", 0.2981, 0.2122, 0.7091]]}}, "notes_on_the_results": {"notes": ["The crystal's relaxation began in space group P-1 with 10 atoms in the primitive cell, and ended within 0.03 Å of the higher symmetry of space group C2/m.", "Through its 6 O, Li shares faces with 6 Sr, edges with 2 Sr, and corners with 6 At. Through its 11 O, Sr shares faces with 3 Li, 4 Sr and 3 At, edges with 1 Li, 2 Sr and 1 At, and corners with 10 Sr. Through its 6 O, At shares faces with 6 Sr, edges with 2 Sr, and corners with 6 Li.", "The formation energy is relative to bcc Li, fcc Sr (ferromagnetic in r²SCAN, unlike the real metal; the moments lower that metal by about 8 meV per Sr atom), solid At₂ (a calculated form, as the solid has never been made) and O₂ molecules.", "Another structure of this formula, one built by analogy with a form of LiSr₂IO₆, in space group P-1, is level with the crystal, and has nearly the same volume.", "No moments survive from a start with parallel spins.", "The band gap is indirect, from the zone-boundary point k = (1, 0, 0) to Γ. The least direct gap lies at Γ. Here k is in the reciprocal axes of the conventional cell."]}, "run_times": {"relaxation_and_ground_state": ["The learned potential PET-MAD, first guess at the structure, which DFT may not use (10 atoms): 10 s on 4 vCPUs (AMD EPYC).", "Our DFT code, r²SCAN single point, 2 runs (10 atoms): 14 s (48 k-points) and 45 s (4×4×4 k-mesh, spin-polarised) on 4 vCPUs (Intel Xeon).", "Our DFT code, r²SCAN relaxation, 2 runs (10 atoms): 25 s (7×7×7 k-mesh, 2 steps) and 90 s (4×4×4 k-mesh, 27 steps) on 16 vCPUs (Intel Xeon).", "Our DFT code, r²SCAN single point with band energies (10 atoms, 4×4×4 k-mesh, bands at 246 k-points): 12 s on 16 vCPUs (Intel Xeon).", "Our DFT code, r²SCAN single point with band energies (10 atoms, 4×4×4 k-mesh, bands at 44 k-points): 26 s on 4 vCPUs (Intel Xeon).", "Our DFT code, r²SCAN+SOC single point with band energies (10 atoms, 48 k-points, bands at 12 k-points): 9 s on 16 vCPUs (AMD EPYC).", "Together these used 43 vCPU-minutes."]}}